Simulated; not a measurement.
{"step": "H2* → 2 H*", "covered_by": "H*, 8 in the cell, or 5.1 a nm²", "face": "PtSi(011)", "about": "Part of a network of reactions for the thermal atomic layer deposition of PtSi on itself. The slab was cut from the crystal at rev-vdW-DF2's lattice (a = 5.657, b = 3.626, c = 5.967 Å), and is 8.2 Å thick, with its lowest 50% of atoms held and Si outermost. In rev-vdW-DF2 it had the lowest surface energy of 37 endings of 9 low-index faces that aren't polar, each in its smallest cell, at chemical potentials midway between those of the film's equilibria with its two neighbouring solids. In rev-vdW-DF2's tests of this slab with Cl, CO and an adatom, a finer k-mesh than the energies' moved an energy of adsorption by up to 0.02 eV (1.4%), and more held layers by 0.11 eV (9.7%), where the percentages are of those energies' mean size.", "method": "Plane-wave PAW DFT in our DFT code. rev-vdW-DF2 made the structures and vibrations, from starts that learned potentials proposed, and r²SCAN+rVV10, optB88-vdW and RPBE are single points on those structures. optB88-vdW is close kin to rev-vdW-DF2, so their agreement shows little. RPBE has no dispersion, so it binds large fragments too weakly, to the slab and to each other. A star marks what is adsorbed. Energies are electronic, with no zero-point energy unless they say so. PET-MAD ran with D3 dispersion. The slab is Pt48Si48, with its lowest 48 atoms held, in a cell of 1.58 nm² by 25 Å, with a dipole correction. Its k-mesh is 2×2 shifted for structures and 2×2 shifted for energies, which are extrapolated from a Gaussian smearing of 0.2 eV. Each energy had a search for lower electronic states. rev-vdW-DF2's also tested for a magnet, and the other methods have spin only where it found one. In a bond or a structure the slab's atoms are marked (s) and the layer's (l), and z is from the slab's highest atom under the layer alone. Atoms count as bonded within 1.22 times the sum of their covalent radii plus 0.1 Å, and hollows of different stacking aren't told apart. Wavenumbers are with the slab held still, so by the reduced mass the stretch of a bond to one of its atoms is too low, by up to about half where that atom is much the lighter. The layer is held still too, so the stretch of a heavy atom's bond to one of its light atoms can be several times too low. The layer's copies are spectators, and whatever the equation names is added to them. Every structure has that same count, which stay whole on the slab but are arranged anew, and its energy is taken against the layer alone, as its own search arranged it, which needn't be the lowest way. What is added can squeeze the spectators into the rest of a small cell, which can cost more than on a wide face at this coverage. Only a metal atom that is added, bare or in a complex, may bond to spectators, and not if one of its ligands is their like. Any other bond to one counts as another species, and so as another step. Whether such a layer would form, or last at a process's temperature, isn't tested here. Each reactant and product is at its lowest found, in a cell of its own with the whole layer. But H2* was sought by landing the free molecule, so a lower form may lie behind a barrier. A path may pass through such a form, and the values still count from the given one.", "the_layer_alone_in_rev-vdW-DF2": {"copies_by_their_bonds": {"H to 1 Si": 8}}, "search": "The learned potential PET-MAD began 18 scans and 40 guesses with the bonds half made, tried tops in 80 further arrangements of the spectators, and refined the lowest. A further search put DFT's top on the clean face among the spectators. DFT tried only the lowest few paths, and a lower one may exist. Moves between sites, of the spectators too, are taken to be faster than the step.", "known_errors": ["Against 15 barriers of small molecules on Ru, Rh, Ir and NiAl, derived from measurements (three are those of functionals that match molecular beams, one of them RPBE), the mean absolute error was 0.41 eV (46% of the mean size) in rev-vdW-DF2, 0.50 (55%) in r²SCAN+rVV10, 0.35 (39%) in optB88-vdW and 0.16 (18%) in RPBE. On average rev-vdW-DF2 put the 7 from the gas 0.56 eV (77%) too low, the 5 splittings on the surface 0.29 eV (31%) too low and the 3 recombinations 0.28 eV (22%) too high. In rev-vdW-DF2, 29 differences between them of over 0.2 eV (0.87 on average) were 58% off, and 86% had the right sign. So rev-vdW-DF2 missed our pass mark (0.2 eV and 25%, with differences under 50% off and 85% right in sign). RPBE met it. Trends between faces are barely tested. No measured case had a halogen, a precursor or a large ligand, or was on Mo or a silicide.", "That check is of clean faces. Among spectators only two values were checked, water's binding among O on Ru and CO's barrier to burning among O on Rh (with 0.44 of a layer, against the measured 0.5), and the mean absolute error was 0.18 eV (20% of the mean size) in rev-vdW-DF2, 0.33 (37%) in r²SCAN+rVV10, 0.18 (21%) in optB88-vdW and 0.27 (30%) in RPBE. These are too few for a pass.", "A lower arrangement may exist. A fragment that is no step's reactant has seldom had such a start.", "Of 161 random states and tops on covered faces, a search twice as long from another seed found one lower by over 0.1 eV for 29 (18%), by 1.12 eV at most, and only a higher one for 25. It found one for 1 of the 2 that had none.", "In 14 random cases with no spin in the narrower cells, VASP's r²SCAN+rVV10 gave the saddles' heights over their two ends within 0.008 eV of this program's on average (1.0% of their mean size), and 0.04 eV at worst."], "outcome": "The top is a saddle that was converged on DFT's forces, with a negative curvature along its mode. DFT relaxations from its two sides gave the structures before and after it. Those could stop at 0.05 eV/Å, so either may be a shelf and no true minimum.", "top_above_the_reactants_eV": {"covered": {"rev-vdW-DF2": 0.73, "r²SCAN+rVV10": 0.66, "optB88-vdW": 0.84, "RPBE": 0.92, "range": "0.26 eV, 33% of their mean size (0.18 eV without RPBE)"}, "clean": {"rev-vdW-DF2": 0.43, "r²SCAN+rVV10": 0.31, "optB88-vdW": 0.5, "RPBE": 0.5}}, "top_above_the_free_molecule_eV": {"covered": {"rev-vdW-DF2": 0.66, "r²SCAN+rVV10": 0.6, "optB88-vdW": 0.77, "RPBE": 0.94, "range": "0.34 eV, 46% of their mean size (0.17 eV without RPBE)", "signs": "agree"}, "clean": {"rev-vdW-DF2": 0.37, "r²SCAN+rVV10": 0.26, "optB88-vdW": 0.43, "RPBE": 0.51}}, "top_above_the_products_eV": {"covered": {"rev-vdW-DF2": 0.55, "r²SCAN+rVV10": 0.61, "optB88-vdW": 0.58, "RPBE": 0.53, "range": "0.08 eV, 14% of their mean size (0.06 eV without RPBE)"}, "clean": {"rev-vdW-DF2": 1.66, "r²SCAN+rVV10": 1.9, "optB88-vdW": 1.7, "RPBE": 1.7}}, "reaction_energy_eV": {"covered": {"rev-vdW-DF2": 0.17, "r²SCAN+rVV10": 0.05, "optB88-vdW": 0.27, "RPBE": 0.39, "range": "0.34 eV, 155% of their mean size (0.22 eV without RPBE)", "signs": "agree"}, "clean": {"rev-vdW-DF2": -1.23, "r²SCAN+rVV10": -1.59, "optB88-vdW": -1.2, "RPBE": -1.2}}, "rise_of_the_top_from_the_clean_face_eV": {"rev-vdW-DF2": 0.29, "r²SCAN+rVV10": 0.34, "optB88-vdW": 0.34, "RPBE": 0.43, "range": "0.14 eV, 40% of their mean size (0.05 eV without RPBE)", "signs": "agree"}, "rates": {"about": "By transition-state theory, at kT/h over the highest in free energy of the top and the two sides, with no tunnelling, diffusion or count of equivalent paths. Where two fragments meet, a constant is per site, and is to be multiplied by both coverages. The adsorbate's atoms vibrate harmonically on a rigid slab, with imaginary modes and those under 50 cm⁻¹ raised to that, which understates the entropy of what is loosely bound. They leave out the layer's own vibrations and the entropy of its arrangements.", "°C": [200, 300, 400], "forward": {"rev-vdW-DF2_zero_point_change_to_the_top_eV": -0.01, "rev-vdW-DF2_prefactor_over_the_top_at_300_°C_per_s": "3.3e+10", "log10_rate_constant_per_s": {"rev-vdW-DF2": [3.0, 4.2, 5.0], "r²SCAN+rVV10": [3.7, 4.8, 5.5], "optB88-vdW": [1.8, 3.2, 4.2], "RPBE": [0.9, 2.5, 3.6], "range": [2.8, 2.3, 1.9], "range_without_RPBE": [1.9, 1.6, 1.3]}}, "backward": {"rev-vdW-DF2_zero_point_change_to_the_top_eV": -0.07, "rev-vdW-DF2_prefactor_over_the_top_at_300_°C_per_s": "8.1e+12", "log10_rate_constant_per_s": {"rev-vdW-DF2": [7.7, 8.6, 9.3], "r²SCAN+rVV10": [7.1, 8.1, 8.9], "optB88-vdW": [7.4, 8.4, 9.1], "RPBE": [8.0, 8.9, 9.5], "range": [0.9, 0.8, 0.6], "range_without_RPBE": [0.6, 0.5, 0.4]}}, "from_the_gas": {"about": "Of an ideal gas that is trapped at every collision, and then either leaves or takes this step, on 15 sites a nm². It assumes a free way to where the path begins, which may be a ready hole in the layer, so the real chance may be orders of magnitude lower.", "collisions_per_site_and_s_at_10_Pa": [57000.0, 52000.0, 48000.0], "log10_chance_per_collision_if_the_way_in_is_free": {"rev-vdW-DF2": [-8.8, -7.6, -6.7], "r²SCAN+rVV10": [-8.2, -7.0, -6.2], "optB88-vdW": [-9.9, -8.5, -7.5], "RPBE": [-11.7, -10.0, -8.7], "range": [3.5, 3.0, 2.5], "range_without_RPBE": [1.7, 1.5, 1.3]}}}, "in_rev-vdW-DF2": {"apart": {"H2*": "it lies clear of the slab", "H*": "H to 1 Pt"}, "along_the_path": {"before": {"eV_against_the_top_on_the_structures_mesh": -0.71, "parting_H1–H2_Å": 0.75, "bonded": "it lies clear of the slab"}, "top": {"eV_against_the_top_on_the_structures_mesh": 0.0, "parting_H1–H2_Å": 1.21, "bonded": "H to 1 Pt (×2)"}, "after": {"eV_against_the_top_on_the_structures_mesh": -0.14, "parting_H1–H2_Å": 1.93, "bonded": "H to 1 Pt; H to 2 Pt"}}, "at_the_top": {"bonds_to_the_slab_Å": {"H1–Pt(s)": [1.68], "H2–Pt(s)": [1.76]}, "bader_charge_e": 0.02, "bader_charges_e": {"H1": -0.04, "H2": 0.06}, "work_function_eV": {"the_layer_alone": 4.92, "with_it": 4.83}, "wavenumbers_cm-1": "878i 436 510 622 1372 1812", "to_the_nearest_spectators_Å": ["H1–H(l) 2.85", "H2–H(l) 2.91", "H1–H(l) 2.95"], "structure_Å": "H1 0.00 0.00 0.93; H2 1.04 -0.16 0.34; Pt(s) -0.26 0.45 -0.66; H(l) 0.18 2.78 1.56; H(l) 1.95 -2.70 1.46; H(l) -2.89 0.24 1.46"}}, "doubts": ["Some of these results are doubtful; see the notes after them."], "notes_on_the_results": {"doubts": ["In rev-vdW-DF2 1 of 5 starts of H2* on the clean face didn't stay as they were. The lowest of those left the surface or changed its bonds, 0.01 eV above the given state."]}, "run_times": ["a search for a fragment's layers with the learned potential PET-MAD (133 atoms): 5,691 s on 16 vCPUs (AMD EPYC).", "anneals by molecular dynamics, and relaxations with a learned potential, and not DFT (104 atoms): 139 s on one shared H100.", "relaxations with a learned potential, and not DFT (104 atoms): 1 s on one shared H100.", "rev-vdW-DF2 relaxation of a slab in our DFT code, 3 runs (104 atoms): 96 to 144 s each on 16 vCPUs (AMD EPYC, Intel Xeon).", "rev-vdW-DF2 single point on a slab in our DFT code, with a search for lower electronic states, 4 runs (104 to 106 atoms): 36 to 633 s each on 16 vCPUs (AMD EPYC, Intel Xeon).", "a search for a fragment's poses with the learned potential PET-MAD (98 atoms): 103 s on 16 vCPUs (AMD EPYC).", "a search for a step's saddles with the learned potential PET-MAD, 3 runs (98 to 106 atoms): 1,662 to 2,332 s each on 16 vCPUs (AMD EPYC).", "a search for a fragment's poses among spectators with the learned potential PET-MAD (106 atoms): 315 s on 16 vCPUs (Intel Xeon).", "rev-vdW-DF2 search for a saddle and its ends in our DFT code, with the learned potential PET-MAD choosing the steps, 2 runs (106 atoms): 492 to 695 s each on 16 vCPUs (AMD EPYC).", "r²SCAN+rVV10 single point on a slab in our DFT code, with a search for lower electronic states, 2 runs (104 to 106 atoms): 155 to 168 s each on 16 vCPUs (AMD EPYC).", "optB88-vdW single point on a slab in our DFT code, with a search for lower electronic states, 2 runs (104 to 106 atoms): 81 to 113 s each on 16 vCPUs (Intel Xeon).", "RPBE single point on a slab in our DFT code, with a search for lower electronic states, 2 runs (104 to 106 atoms): 30 to 39 s each on 16 vCPUs (AMD EPYC, Intel Xeon).", "rev-vdW-DF2 force constants of an adsorbate by finite differences in our DFT code (106 atoms): 196 s on 16 vCPUs (AMD EPYC)."]}